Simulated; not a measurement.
{"film": "amorphous Na₂Si₂O₅", "guest": "Cr", "method": "Plane-wave PAW DFT in our DFT code, at Γ, in fixed periodic cells with one added atom of the guest. Many starts were proposed by a learned potential, and r²SCAN found every structure here, with a cutoff of 330 eV, coarse grids and a held total spin. Energies are single points at those structures, with a free spin and the program's search for lower electronic states, in r²SCAN, r²SCAN+rVV10 and PBEsol at 570 eV, and in HSE06 and DD-PBE0 at 510 eV. (The cutoffs are smooth, and the program's warnings quote their upper ends, 10% higher.) Another method may prefer another site, spin or path than r²SCAN's. DD-PBE0 is PBE0 with 1/ε∞ of exact exchange, here 0.44. A full shell with a wide gap was tested for a magnetic state only in r²SCAN. There is no spin–orbit coupling, and no thermal or zero-point term. A cell's highest filled and lowest empty Kohn–Sham levels are given where they lie at the guest, shifted for its images, which can put them outside the gap.", "cells": "The film is modelled by 6 periodic cells, with no surface, which were chosen from 8 for a low energy, a wide gap and few dangling bonds. First the learned potential PET-MAD-S 1.6 quenched them from the melt at a median rate of about 70 K/ps, with springs to keep hot anions from pairing. r²SCAN, in an earlier build of our DFT code, then aged each by keeping whichever of over 100 local disturbances lowered it, and r²SCAN+rVV10 relaxed it to zero stress. This record uses 2 of them.", "check_against_measurements": "We found no measured energy of solution or charge level to check these against. Ten ions' bonds in silica, two silicate glasses and As₂Se₃ were a mean of 3.7% from those in X-ray absorption, and mostly too long, which missed our mark of 3%. The measured ions have compensating charges nearby, which these lack, and six are in a glass of another composition.", "known_errors": "Cells scatter by a median 0.14 eV, and in 10 trials another seed's first search moved the stablest energy by a mean of 0.15 eV (each about 6% of a typical one), and at worst by 0.65 eV. In cells four times as large, 9 energies at charge +1 moved by a mean of 0.02 eV (about 1%), 16 at +2 by 0.10 eV (2%), and 10 at higher charges by 0.25 eV (5%), and at worst by 0.53 eV. About a tenth of charged sites have a potential that is centred away from the guest, and can be further off. VASP's r²SCAN, at the same structures, differed from 21 energies of solution by a mean of 0.04 eV (1.5%). A search twice as hard found a site over 0.1 eV lower for 16 of 81 charges, and ended that much higher for 3. Real films have rarer and deeper sites, and other defects, than a few small cells do, and their density may differ.", "film_alone": {"atoms_in_a_cell": {"Na": 24, "O": 60, "Si": 24}, "density_g_per_cm3": 2.49, "r²SCAN_permittivity_at_Γ_as_a_median_of_three_cells": {"static": 5.92, "optical": 2.27}, "gap_at_Γ_eV": {"r²SCAN": 4.28, "r²SCAN+rVV10": 4.16, "PBEsol": 3.69, "HSE06": 5.36, "DD-PBE0": 8.0}}, "definitions": "An energy of solution is that of moving one atom from its own crystal (antiferromagnetic bcc Cr, relaxed in each semilocal method on a dense mesh), or from the vacuum, to the lowest site found in a cell. Any electrons go to or from the middle of that method's gap. A real contact sets another Fermi level, and each eV higher adds the charge × 1 eV, so a negative energy needn't mean that the metal dissolves. A charge is the whole cell's, and needn't be the guest's oxidation state. Its images are corrected by Kumagai and Oba's scheme. Charges from 0 to +3 were tried. A learned potential relaxed over 100 starts in a cell, in its voids and its bonds, and at each charge r²SCAN relaxed the lowest few and some others. In cell 1 r²SCAN also started from low sites found there for Ru and W. In cell 2 r²SCAN also started from low sites found there for Mn, Zn and Ti. The guest replaces no atom, so a slow reaction with the film could end lower. A charge has values only if r²SCAN leaves no loose electron, hole or spin in the film in at least half of the cells, though the film's own bonds may take up or give a pair of electrons. A level under 0 or over the gap lies in a band. Two of the film's atoms count as bonded up to 0.33 Å over their covalent radii's sum, unless both are Si, Ge, B or P and they share two or more N, O or C neighbours. A bond is listed as broken or made only if their distance also changes by over 0.5 Å, and a metal's contacts with metals, Si or Ge aren't listed.", "stablest_charge_at_mid-gap": {"r²SCAN": "+2", "r²SCAN+rVV10": "+2", "PBEsol": "+2", "HSE06": "+2", "DD-PBE0": "+2"}, "its_mean_energy_of_solution_eV": {"from_its_crystal": {"r²SCAN+rVV10": -0.71, "PBEsol": 0.46}, "from_the_free_atom": {"r²SCAN": -4.05, "r²SCAN+rVV10": -4.46, "PBEsol": -4.28, "HSE06": -4.33, "DD-PBE0": -5.15}}, "references'_moments_μB": {"the_free_atom": 6.0, "an_atom_of_its_crystal": {"r²SCAN": 2.4, "r²SCAN+rVV10": 2.4, "PBEsol": 0.0}}, "mean_charge_levels_over_the_valence_edge_eV": {"r²SCAN": {"+3/+2": 1.39, "+2/0": 3.4}, "r²SCAN+rVV10": {"+3/+2": 1.37, "+2/0": 3.38}, "PBEsol": {"+3/+2": 1.27, "+2/0": 3.0}, "HSE06": {"+3/+2": 2.03, "+2/0": 4.28}, "DD-PBE0": {"+3/+2": 3.4, "+2/0": 6.07}}, "methods_agree_on": {"the_stablest_charge": true, "the_sign_from_its_crystal": false, "the_sign_from_the_free_atom": true}, "by_charge": {"0": {"mean_from_its_crystal_eV": {"r²SCAN": 1.95, "r²SCAN+rVV10": 1.9, "PBEsol": 2.76}, "mean_from_the_free_atom_eV": {"r²SCAN": -1.54, "r²SCAN+rVV10": -1.85, "PBEsol": -1.98, "HSE06": -1.13, "DD-PBE0": -1.01}, "r²SCAN_lowest_sites": {"cell 1": {"from_its_crystal_eV": 1.98, "film's_bonds_changed": {"broken": {"Na–O": 10, "Si–O": 1}, "made": {"Na–O": 12}}, "neighbours_Å": "O 1.94, O 1.98, O 2.25, Si 2.54, Na 3.56", "guest's_Bader_charge_e": 1.13, "cell's_moment_μB": 4.0, "guest's_Hirshfeld_moment_μB": 3.66, "highest_filled_level": {"over_the_film's_valence_edge_eV": 2.36, "share_on_the_guest": 0.79}, "atoms_within_3.6_Å_of_the_guest_xyz": "O 1.86 0.37 0.39; O -1.97 -0.03 0.16; O 0.13 -2.12 0.75; Si 0.13 1.98 -1.58; Si 2.07 2.00 0.25; Si -2.42 0.21 1.69; Na -1.84 -2.38 -0.50; Na 1.79 -2.44 -0.73; O 0.98 2.83 1.10; O -1.35 0.49 2.86; Na 1.33 1.09 2.78; O 1.78 2.39 -1.38; Na -2.86 1.36 -1.63; Na -1.28 3.24 0.75; O -0.07 1.55 -3.23"}, "cell 2": {"from_its_crystal_eV": 1.92, "film's_bonds_changed": {"broken": {"Na–O": 13, "Si–O": 1}, "made": {"Na–O": 9}}, "neighbours_Å": "O 1.93, O 1.96, O 2.19, Si 2.52", "guest's_Bader_charge_e": 1.22, "cell's_moment_μB": 4.0, "guest's_Hirshfeld_moment_μB": 3.63, "highest_filled_level": {"over_the_film's_valence_edge_eV": 2.0, "share_on_the_guest": 0.77}, "atoms_within_3.6_Å_of_the_guest_xyz": "O 0.48 -1.13 -1.49; O -0.57 0.50 1.81; O 2.03 0.13 0.82; Si -1.61 1.52 -1.19; O -1.12 -2.65 0.64; Na 2.09 -2.23 -0.56; Si -0.04 -1.12 -2.98; Si -0.59 -0.32 3.17; Si 2.43 1.51 1.52; Na -2.86 0.61 1.40; Na -0.74 2.81 1.57; O -2.24 2.55 -0.14; O -0.60 2.47 -2.27; Na 3.27 0.24 -1.09; O 1.50 2.86 1.28; O 1.95 1.29 -2.65; Si -0.05 -3.03 1.87"}}}, "+2": {"mean_from_its_crystal_eV": {"r²SCAN+rVV10": -0.71, "PBEsol": 0.46}, "mean_from_the_free_atom_eV": {"r²SCAN": -4.05, "r²SCAN+rVV10": -4.46, "PBEsol": -4.28, "HSE06": -4.33, "DD-PBE0": -5.15}, "r²SCAN_lowest_sites": {"cell 1": {"from_its_crystal_eV": -0.7, "charge_correction_in_that_eV": 1.05, "film's_bonds_changed": {"broken": {"Na–O": 13, "Si–O": 1}, "made": {"Na–O": 14, "Si–O": 1}}, "neighbours_Å": "O 1.94, O 1.99, O 2.07, O 2.08, Na 2.91", "guest's_Bader_charge_e": 1.42, "cell's_moment_μB": 4.0, "guest's_Hirshfeld_moment_μB": 3.63, "highest_filled_level": {"over_the_film's_valence_edge_eV": 0.62, "share_on_the_guest": 0.79}, "atoms_within_3.6_Å_of_the_guest_xyz": "O -0.18 1.92 -0.24; O -1.98 -0.04 -0.16; O 0.00 -2.03 0.40; O 2.04 0.37 -0.03; Na 1.40 1.55 2.02; Si -2.67 0.42 1.22; Na 1.59 -2.36 -1.14; Si 0.17 2.58 -1.67; O -1.76 0.51 2.55; Na -2.06 -2.29 -0.75; Si 2.60 1.81 -0.51; O -0.53 1.68 -2.92; Si 0.07 -3.13 1.54; O 1.82 2.35 -1.88"}, "cell 2": {"charge_correction_in_that_eV": 0.84, "film's_bonds_changed": {"broken": {"Na–O": 19, "Si–O": 1}, "made": {"Na–O": 13, "Si–O": 1}}, "neighbours_Å": "O 1.97, O 1.99, O 2.00, O 2.07, Na 2.74", "guest's_Bader_charge_e": 1.42, "cell's_moment_μB": 4.0, "guest's_Hirshfeld_moment_μB": 3.63, "highest_filled_level": {"over_the_film's_valence_edge_eV": 0.51, "share_on_the_guest": 0.8}, "atoms_within_3.6_Å_of_the_guest_xyz": "O -1.82 0.54 -0.55; O -0.32 -1.95 -0.26; O 1.94 -0.50 0.04; O 0.42 2.01 0.24; Na 1.86 1.03 -1.73; Si -2.77 -0.48 -1.34; Na -2.10 2.19 0.93; Na 0.30 -2.50 2.04; Na 1.78 -2.23 -1.56; Si -1.62 -2.92 -0.33; Si 3.03 -1.03 1.05; Na -1.32 2.45 -1.99; O -2.95 -1.92 -0.52; Si 1.26 3.28 0.79"}}}, "+3": {"mean_from_its_crystal_eV": {"r²SCAN": 0.19, "r²SCAN+rVV10": 0.0, "PBEsol": 1.04}, "mean_from_the_free_atom_eV": {"r²SCAN": -3.3, "r²SCAN+rVV10": -3.75, "PBEsol": -3.71, "HSE06": -3.68, "DD-PBE0": -4.55}, "r²SCAN_lowest_sites": {"cell 1": {"from_its_crystal_eV": 0.43, "charge_correction_in_that_eV": 2.19, "film's_bonds_changed": {"broken": {"Na–O": 10, "Si–O": 1}, "made": {"Na–O": 8, "Si–O": 1}}, "neighbours_Å": "O 1.90, O 1.97, O 2.00, O 2.03, O 2.04", "guest's_Bader_charge_e": 1.86, "cell's_moment_μB": 3.0, "guest's_Hirshfeld_moment_μB": 2.78, "highest_filled_level": {"over_the_film's_valence_edge_eV": -0.99, "share_on_the_guest": 0.68}, "lowest_empty_level": {"over_the_film's_valence_edge_eV": 1.22, "share_on_the_guest": 0.71}, "atoms_within_3.6_Å_of_the_guest_xyz": "O -0.14 1.83 -0.51; O 1.94 0.17 -0.31; O -1.84 -0.19 -0.76; O -1.19 0.27 1.62; O 0.14 -2.03 0.14; Si -2.51 0.24 0.65; Si 0.29 2.46 -1.94; Si 2.66 1.59 -0.68; Na 1.70 -2.45 -1.41; Na 0.93 0.36 3.15; Na -1.84 -2.53 -1.12; Si 0.26 -3.13 1.30; O -0.33 1.55 -3.21"}, "cell 2": {"from_its_crystal_eV": -0.05, "charge_correction_in_that_eV": 2.01, "film's_bonds_changed": {"broken": {"Na–O": 30, "Si–O": 1}, "made": {"Na–O": 33, "Si–O": 1}}, "neighbours_Å": "O 1.93, O 1.94, O 1.95, O 1.96, O 2.06", "guest's_Bader_charge_e": 1.89, "cell's_moment_μB": 3.0, "guest's_Hirshfeld_moment_μB": 2.71, "highest_filled_level": {"over_the_film's_valence_edge_eV": -0.86, "share_on_the_guest": 0.67}, "lowest_empty_level": {"over_the_film's_valence_edge_eV": 1.18, "share_on_the_guest": 0.73}, "atoms_within_3.6_Å_of_the_guest_xyz": "O 0.45 1.75 0.67; O -1.91 0.34 -0.11; O 0.51 0.21 -1.88; O 1.29 -0.77 1.25; O -0.36 -1.85 -0.83; Si 0.11 -1.32 -2.27; Si 1.62 2.70 0.11; Na -2.34 -2.08 0.38; Na 1.98 -2.59 -0.39; Si 1.35 -1.48 2.68; Na -0.73 2.08 -2.58; Si -3.24 0.69 -0.93; Na -2.42 0.63 2.46; O 1.38 2.93 -1.52; Na 3.47 0.21 0.88"}}}}, "charges_with_no_value": {"+1": "In r²SCAN an electron lies in the film, away from the guest, in most or all of the cells."}, "doubts": ["The cells are too small for a higher charge, which may be stabler."], "run_times": ["the guest's starting places, by geometry alone, 2 runs: 9 to 11 s each on 4 vCPUs (AMD EPYC 9755).", "relaxations with a learned potential, and not DFT, 16 runs (109 atoms): 5 to 35 s each on one shared H100.", "relaxations at each charge, in r²SCAN at the searches' cutoff, in our DFT code, 2 runs (109 atoms): 189 to 210 s each on one H100.", "relaxations at each charge, in r²SCAN at the searches' cutoff, in our DFT code, 7 runs (109 atoms): 431 to 1,265 s each on 4 vCPUs (AMD EPYC 9755).", "single points in r²SCAN, then r²SCAN+rVV10, then PBEsol, with the search for lower states, in our DFT code, 8 runs (108 to 109 atoms): 43 to 355 s each on 8 vCPUs (AMD EPYC, AMD EPYC 9755).", "single points in HSE06, then DD-PBE0, with the search for lower states, in our DFT code, 2 runs (108 atoms): 13 to 14 s each on one H200.", "relaxations of the film with the guest taken out, in r²SCAN at the searches' cutoff, in our DFT code, 3 runs (108 atoms): 315 to 413 s each on 4 vCPUs (AMD EPYC 9755).", "single points in r²SCAN, with the search for lower states, in our DFT code, 3 runs (108 atoms): 90 to 216 s each on 8 vCPUs (AMD EPYC 9755).", "single points in HSE06, then DD-PBE0, with the search for lower states, in our DFT code, 6 runs (109 atoms): 28 to 51 s each on one H100.", "the free atom in r²SCAN, in our DFT code (1 atoms): 26 s on 8 vCPUs (AMD EPYC).", "the free atom in r²SCAN+rVV10, in our DFT code (1 atoms): 35 s on 8 vCPUs (AMD EPYC).", "the free atom in PBEsol, in our DFT code (1 atoms): 19 s on 8 vCPUs (AMD EPYC).", "the free atom in HSE06, in our DFT code (1 atoms): 29 s on 8 vCPUs (AMD EPYC).", "the free atom in DD-PBE0, in our DFT code (1 atoms): 81 s on 8 vCPUs (AMD EPYC 9755).", "the guest's own crystal, relaxed in r²SCAN, in our DFT code (2 atoms): 11 s on 8 vCPUs (AMD EPYC).", "the guest's own crystal, relaxed in r²SCAN+rVV10, in our DFT code (2 atoms): 11 s on 8 vCPUs (AMD EPYC).", "the guest's own crystal, relaxed in PBEsol, in our DFT code (2 atoms): 16 s on 8 vCPUs (AMD EPYC)."]}